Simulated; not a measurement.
{"material": "amorphous Si₉₄Al₆ oxide", "nominal_atomic_percent": {"Al": 2.02, "O": 66.33, "Si": 31.65}, "how_its_cells_were_made": "The learned potential PET-MAD-S 1.6 cooled 6 melts of about 101 atoms (starting temperature 4400 to 4500 K) at 96 to 99 K/ps, with its pressure corrected to DFT's, to 45% of their starting temperature, and then to 300 K in a few ps. VASP, in r²SCAN+rVV10 without spin, then relaxed each glass's atoms and volume at 0 K. Springs kept the hot anions from pairing. So fast a quench leaves more disorder than a real glass has, and the composition may really crystallise or unmix.", "cells": 6, "density": {"method": "The volume that VASP's r²SCAN+rVV10 gave after the learned potential's quench.", "known_error": "It was 4% from the measured density (root mean square) in 45 oxide glasses and dense films.", "caution": "Some of these results are doubtful; see the notes after them.", "g_per_cm3": 2.23, "notes_on_the_results": {"caution": ["In cell 3, 12% of the volume lies over 2.2 Å from any atom, where another cell of this glass has 5%. Such holes can put the density, the conductivity and the dielectric constants far under a dense film's."]}}, "thermal_conductivity": {"method": "Calculated by the harmonic theory of Allen and Feldman, in r²SCAN+rVV10 without spin, by our plane-wave PAW DFT code. That relaxed each cell's atoms again at its volume, to 0.003 eV/Å, and found its force constants by perturbation theory, at 500 eV and Γ. They were interpolated to 4×4×4 wavevectors, with the long-ranged forces of the Born charges. A mode's diffusivity sums its couplings to the others by the heat flux, and we gave that sum's delta function a Gaussian's standard deviation of 1.5 meV, which is four spacings of the lower half of the modes. The modes have Bose–Einstein statistics, and the structure is frozen at every temperature. Anharmonicity, the long free paths of sound waves, any electrons' heat and a film's interfaces are left out.", "known_error": "It usually reads low, and it failed its check on films. For about 55 bulk oxide glasses at room temperature, it gave a median 0.8 of the measured value, and 0.65 to 1.1 for eight in ten. About a quarter of those were measured as diffusivities, which we multiplied by our own heat capacities. For 19 oxide and nitride films the median was 0.8 too, but that range was 0.5 to 1.6, and it predicted the changes between one laboratory's films no better than assuming none. In–Zn and In–Ga–Zn oxides read 0.45 to 0.75, and no oxide of Hf or Zr could be checked. Other temperatures are nearly unchecked, and the cold values can be much lower still, as Si₃N₄'s was at 100 K.", "numerical_tests": "In tests on three to fourteen oxide cells each, other k-points, a higher cutoff or HSE06 moved the value at 300 K by under 2%. Twice the atoms moved Al₂O₃'s by 2%, and SiO₂'s by −1 ± 8%. VASP's force constants, with our own sum, agreed within 3% in two cells.", "at_300_k_w_per_m_k": 0.931, "its_standard_error_over_the_cells": 0.03, "by_cell_at_300_k_w_per_m_k": {"1": 0.942, "2": 0.917, "3": 0.857, "4": 0.846, "5": 1.04, "6": 0.988}, "thermal_diffusivity_at_300_k_mm2_per_s": 0.568, "by_temperature_w_per_m_k": {"100 K": 0.455, "150 K": 0.64, "200 K": 0.769, "250 K": 0.862, "300 K": 0.931, "400 K": 1.03, "500 K": 1.09, "600 K": 1.13}}, "minimum_thermal_conductivity": {"method": "Cahill and Pohl's formula, for comparison, with the speeds of sound from Voigt's averages of VASP's r²SCAN+rVV10 elastic constants. For those a learned potential proposed how the ions follow a strain.", "known_error": "For about 75 oxides and nitrides, the value at 300 K was a median 1.0 times the measured one, and 0.7 to 1.6 for eight in ten. Such cells' Young's moduli average about a fifth under the measured ones, so the speeds are probably a tenth low.", "longitudinal_and_transverse_speeds_km_per_s": [6.1, 3.65], "at_300_k_w_per_m_k": 1.1, "at_high_temperature_w_per_m_k": 1.2}, "thermodynamics": {"method": "Our harmonic sums over the same r²SCAN+rVV10 modes of our DFT code, at constant volume.", "known_error": "They weren't checked against measurements. They leave out anharmonicity, expansion, the glass transition and the configurational entropy.", "heat_capacity_j_per_g_k": {"100 K": 0.257, "150 K": 0.409, "200 K": 0.537, "250 K": 0.644, "300 K": 0.736, "400 K": 0.876, "500 K": 0.972, "600 K": 1.04}, "vibrational_entropy_at_300_k_j_per_k_and_mole_of_atoms": 13.9, "zero_point_energy_mev_per_atom": 104.0}, "vibrations": {"method": "Our sums over the same harmonic r²SCAN+rVV10 modes and Allen–Feldman diffusivities of our DFT code, with the cells pooled. A participation ratio is 1 where all atoms share a mode's energy equally.", "known_error": "They weren't checked against measurements. In four cells of various glasses, VASP's wavenumbers agreed within about 5 cm⁻¹ (root mean square). So small a cell describes the lowest band poorly, and overstates a localised mode's participation ratio.", "columns": ["per cent of the modes", "their mean diffusivity in mm²/s", "per cent of the conductivity at 300 K", "their mean participation ratio at Γ", "per cent of the infrared intensity at Γ, by the Born charges of every cell"], "by_wavenumber_per_cm": {"0 to 100": [5.6, 1.001, 16.6, 0.49, 0.0], "100 to 200": [11.4, 0.849, 27.5, 0.52, 0.2], "200 to 300": [11.9, 0.679, 21.3, 0.49, 1.0], "300 to 400": [13.2, 0.499, 15.6, 0.49, 4.2], "400 to 500": [12.2, 0.335, 8.5, 0.46, 11.3], "500 to 600": [5.1, 0.316, 2.8, 0.43, 2.4], "600 to 700": [4.9, 0.391, 2.7, 0.38, 2.8], "700 to 800": [6.9, 0.317, 2.4, 0.31, 4.3], "800 to 900": [7.4, 0.156, 1.1, 0.24, 7.0], "900 to 1000": [2.6, 0.049, 0.1, 0.07, 9.4], "1000 to 1100": [8.6, 0.153, 0.6, 0.2, 42.1], "1100 to 1200": [7.4, 0.252, 0.7, 0.24, 12.0], "1200 to 1300": [2.8, 0.238, 0.2, 0.12, 3.3]}}, "dielectric_response": {"method": "Perturbation theory in r²SCAN+rVV10 by our DFT code, on a shifted 2×2×2 mesh, with the ions' part from the harmonic modes at Γ. One soft mode can dominate that part in a cell, so these are medians over every cell.", "known_error": "These weren't themselves checked against measurements. In 356 oxide cells both constants were a median 2% above those of a method in VASP, whose static constant erred by about 25% against measured oxides. That one was 1.6 to 1.8 times too high for five of nine films with much La or Zr, and only 0.4 to 0.6 of the four highest measured constants, those of Nb₂O₅, SrTa₂O₆, LaLuO₃ and a bismuth borate.", "electronic_dielectric_constant": 2.14, "static_dielectric_constant": 3.89, "mean_born_charges_e": {"Al": 2.6, "O": -1.61, "Si": 3.2}}, "run_times": ["r²SCAN+rVV10 relaxation, perturbation theory with a field and Allen–Feldman sums in our DFT code, 6 runs (101 atoms): 411 to 744 s each on 16 vCPUs (AMD EPYC)."]}